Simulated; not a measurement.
{"material": "amorphous Pr₀.₈Hf₀.₂O₁.₆ on 4H-SiC", "family": "amorphous insulators on GaN and silicon carbide", "design": {"channel": "4H-SiC", "host": "Pr", "guest": "Hf", "share": 0.2, "nitrogen": 0}, "what": "one cell of amorphous Pr₀.₈Hf₀.₂O₁.₆", "formula": "Hf7Pr28O56", "method": "Quenched from the melt with the learned potential PET-MAD, which also gave the vibrations, and relaxed with its cell in r²SCAN (our DFT code). The gap with vibrations is from one snapshot, so its difference from the gap at rest is noisy. A gap is at Γ. It passes over one filled level for every 20 anions, and up to as many empty ones that are spread over fewer than ten atoms. The optical permittivity is from r²SCAN in VASP.", "check_against_measurements": {"summary": "Barriers for holes were compared with 18 photoemission values from three groups, mostly of simple oxides on GaN. A change of insulator within one group's values was 0.63 eV off, against 1.03 eV for predicting no change, but among the metal oxides alone it was hardly better than predicting no change. Barriers for electrons failed the same check (1.6 eV off, no better than no change), and oxynitrides, the interface's own dipole and the other properties are unchecked.", "properties": {"barrier for holes": {"bar": "missed, with an error in a change of 0.63 eV, where 0.5 was allowed and predicting no change gives 1.03", "least_change_taken_as_resolved": "0.65 eV"}}, "failed": {"barrier for electrons": "an error in a change of 1.63 eV, against a bar of 0.50 and 1.60 for predicting no change"}}, "known_limit": "Against 12 measured cases on GaN and SiC, ten of this method's conduction edges were within about 0.8 eV, as often high as low. MgO's was about 3 eV too low, and that of an oxide of Al and Ti 1.5 eV too high. So a change in the barrier for electrons between insulators was no better than predicting none. Where our DFT code holds a lanthanide's 4f shell in the core, it uses pslibrary's PAW files with an added f projector. That projector was set by agreement with VASP, so a repeat in VASP isn't wholly independent.", "caveats": ["The learned potential treated Pr as La. DFT has Pr with its 4f shell in the core, so the edges leave out any 4f levels.", "By our own rule, a cell is partly crystallised if its cations' strongest Bragg peak is over half a perfect crystal's. Glassy ones have 0.15 to 0.4 of it, and some lie between.", "The hybrid's gaps of these glasses can miss those of real films by about 2 eV either way. Silica's is 9.9 eV against a measured 8.9 (Afanas'ev and Stesmans, 2000), and MgO's barriers on GaN are 2.3 eV for holes and 0.1 for electrons, against a measured 1.2 and 2.8 (Supardan and colleagues, 2019)."], "quench_ps": 13.8, "partly_crystallised": false, "density_g_cm3": 7.037, "optical_permittivity_zz": 4.216, "gap_ev": {"r2scan": 3.856, "hse06": 4.824, "dielectric_dependent_pbe0": 5.452, "dielectric_dependent_pbe0_with_vibrations": 5.149}, "cations": {"Hf": {"anions_around": 5.714, "median_bond_angstrom": 2.077}, "Pr": {"anions_around": 6.679, "median_bond_angstrom": 2.457}}, "largest_force_left_ev_angstrom": 0.02, "structure_from_learned_potential": {"lattice_angstrom": [[11.412, 0.0, 0.0], [0.0, 11.412, 0.0], [0.0, 0.0, 11.412]], "sites_fractional": [["Pr", 0.5075, 0.8838, 0.2064], ["O", 0.5626, 0.8593, 0.5824], ["Pr", 0.4505, 0.1142, 0.9679], ["Pr", 0.2943, 0.2646, 0.7457], ["O", 0.526, 0.7013, 0.06], ["Hf", 0.8976, 0.0687, 0.7263], ["Pr", 0.742, 0.5122, 0.4227], ["Pr", 0.0455, 0.2164, 0.9343], ["O", 0.0846, 0.9034, 0.1017], ["Hf", 0.472, 0.8066, 0.9252], ["O", 0.1053, 0.7023, 0.25], ["O", 0.3709, 0.7227, 0.2791], ["Pr", 0.2262, 0.9475, 0.7352], ["Pr", 0.2247, 0.0456, 0.1512], ["O", 0.8326, 0.8952, 0.761], ["O", 0.6082, 0.4218, 0.8162], ["O", 0.4181, 0.4252, 0.3563], ["Pr", 0.5484, 0.2597, 0.2472], ["O", 0.2695, 0.0996, 0.6056], ["O", 0.0475, 0.4541, 0.1879], ["Pr", 0.9533, 0.3899, 0.67], ["O", 0.3673, 0.2215, 0.1342], ["Hf", 0.0254, 0.5548, 0.337], ["O", 0.1164, 0.6514, 0.9644], ["O", 0.611, 0.2571, 0.0163], ["Pr", 0.2467, 0.3686, 0.2106], ["Pr", 0.4602, 0.5036, 0.9546], ["O", 0.8751, 0.3036, 0.0371], ["Pr", 0.7289, 0.587, 0.7515], ["Pr", 0.9394, 0.8281, 0.2479], ["O", 0.5272, 0.6289, 0.4675], ["Hf", 0.4783, 0.5782, 0.2916], ["O", 0.3681, 0.5273, 0.1402], ["Pr", 0.6285, 0.957, 0.7451], ["O", 0.5912, 0.7307, 0.8076], ["O", 0.0348, 0.6767, 0.4718], ["Pr", 0.9873, 0.8393, 0.9266], ["Pr", 0.7187, 0.6576, 0.1204], ["O", 0.9294, 0.0504, 0.9042], ["Pr", 0.4239, 0.0229, 0.4836], ["O", 0.103, 0.2083, 0.1358], ["O", 0.0111, 0.9861, 0.6188], ["O", 0.7628, 0.5154, 0.9636], ["O", 0.1625, 0.3662, 0.6102], ["O", 0.5753, 0.1842, 0.4462], ["O", 0.749, 0.1907, 0.2433], ["O", 0.4139, 0.3499, 0.6072], ["O", 0.3585, 0.8963, 0.0437], ["O", 0.1022, 0.786, 0.7556], ["O", 0.2864, 0.5858, 0.5873], ["Pr", 0.969, 0.5204, 0.0092], ["Hf", 0.6552, 0.7862, 0.4497], ["O", 0.8164, 0.8644, 0.4335], ["Pr", 0.2314, 0.7278, 0.4308], ["O", 0.3593, 0.6723, 0.8725], ["O", 0.3305, 0.9795, 0.3138], ["O", 0.593, 0.9469, 0.9507], ["O", 0.9614, 0.1151, 0.3684], ["O", 0.0521, 0.4087, 0.8571], ["O", 0.198, 0.5186, 0.3733], ["O", 0.0252, 0.1955, 0.7121], ["Pr", 0.1752, 0.5814, 0.783], ["O", 0.5096, 0.1491, 0.7702], ["O", 0.6234, 0.4843, 0.2363], ["O", 0.8637, 0.6243, 0.285], ["O", 0.9323, 0.5883, 0.7413], ["O", 0.7696, 0.9003, 0.1659], ["O", 0.3089, 0.4254, 0.8678], ["O", 0.2306, 0.2766, 0.3952], ["O", 0.7522, 0.4281, 0.6054], ["O", 0.4177, 0.9015, 0.7847], ["Pr", 0.9368, 0.2744, 0.2419], ["Pr", 0.6089, 0.2783, 0.6456], ["O", 0.8965, 0.7189, 0.0507], ["O", 0.3132, 0.8508, 0.5688], ["O", 0.9329, 0.4193, 0.4145], ["Pr", 0.9351, 0.7833, 0.6095], ["Pr", 0.4423, 0.7067, 0.6497], ["Pr", 0.7402, 0.0657, 0.0698], ["Pr", 0.2464, 0.7123, 0.105], ["Hf", 0.2934, 0.4208, 0.4965], ["O", 0.8087, 0.2571, 0.7973], ["O", 0.7502, 0.6741, 0.5572], ["O", 0.7528, 0.0945, 0.6265], ["O", 0.2411, 0.1153, 0.8971], ["Hf", 0.7324, 0.3413, 0.9295], ["O", 0.5915, 0.9414, 0.3791], ["O", 0.5544, 0.0713, 0.152], ["Pr", 0.1042, 0.1633, 0.5088], ["Pr", 0.757, 0.0679, 0.4146], ["O", 0.62, 0.7169, 0.2893]]}, "structure_after_r2scan": {"lattice_angstrom": [[11.652, 0.226, -0.104], [0.226, 10.955, -0.288], [-0.104, -0.288, 11.273]], "sites_fractional": [["Pr", 0.5062, 0.8985, 0.218], ["O", 0.5554, 0.8639, 0.5786], ["Pr", 0.437, 0.1148, 0.9637], ["Pr", 0.3193, 0.2616, 0.7268], ["O", 0.534, 0.7127, 0.0655], ["Hf", 0.8898, 0.0714, 0.7242], ["Pr", 0.7295, 0.4943, 0.4303], ["Pr", 0.0661, 0.2269, 0.91], ["O", 0.093, 0.9049, 0.1137], ["Hf", 0.4671, 0.8096, 0.9263], ["O", 0.0866, 0.7182, 0.2999], ["O", 0.3515, 0.7147, 0.3223], ["Pr", 0.2116, 0.9528, 0.7432], ["Pr", 0.2218, 0.0692, 0.1902], ["O", 0.8304, 0.899, 0.771], ["O", 0.6228, 0.4096, 0.8073], ["O", 0.4026, 0.41, 0.3307], ["Pr", 0.5541, 0.274, 0.2388], ["O", 0.2423, 0.0903, 0.6023], ["O", 0.0349, 0.4674, 0.1775], ["Pr", 0.9772, 0.4382, 0.6441], ["O", 0.356, 0.2146, 0.1329], ["Hf", 0.0082, 0.5486, 0.342], ["O", 0.1302, 0.6565, 0.9796], ["O", 0.588, 0.296, 0.0234], ["Pr", 0.2389, 0.3851, 0.1846], ["Pr", 0.4799, 0.5012, 0.976], ["O", 0.8887, 0.3183, 0.0086], ["Pr", 0.7279, 0.5928, 0.766], ["Pr", 0.944, 0.8596, 0.2484], ["O", 0.5337, 0.5706, 0.4764], ["Hf", 0.4706, 0.5765, 0.3056], ["O", 0.3612, 0.5438, 0.1371], ["Pr", 0.6284, 0.9648, 0.7504], ["O", 0.5878, 0.7461, 0.7986], ["O", 0.0248, 0.6107, 0.5208], ["Pr", 0.0005, 0.8262, 0.9206], ["Pr", 0.7213, 0.6663, 0.142], ["O", 0.0112, 0.0317, 0.8577], ["Pr", 0.4116, 0.0138, 0.5098], ["O", 0.1072, 0.2236, 0.1093], ["O", 0.9978, 0.9858, 0.6036], ["O", 0.7499, 0.5197, 0.9725], ["O", 0.1687, 0.3438, 0.5936], ["O", 0.6616, 0.2845, 0.4256], ["O", 0.7609, 0.1917, 0.2102], ["O", 0.4181, 0.2753, 0.5461], ["O", 0.356, 0.9018, 0.0606], ["O", 0.1099, 0.7716, 0.7436], ["O", 0.3023, 0.5495, 0.5892], ["Pr", 0.9615, 0.5292, 0.9905], ["Hf", 0.6724, 0.8139, 0.4528], ["O", 0.8293, 0.8778, 0.4399], ["Pr", 0.2112, 0.6985, 0.4708], ["O", 0.3841, 0.6615, 0.8552], ["O", 0.3456, 0.9809, 0.3249], ["O", 0.5862, 0.9493, 0.9502], ["O", 0.9745, 0.0824, 0.3257], ["O", 0.0729, 0.4239, 0.8383], ["O", 0.186, 0.4995, 0.3677], ["O", 0.9697, 0.2261, 0.6872], ["Pr", 0.2079, 0.5764, 0.8007], ["O", 0.5031, 0.1493, 0.7499], ["O", 0.6118, 0.4883, 0.2275], ["O", 0.8485, 0.6216, 0.307], ["O", 0.9197, 0.6192, 0.7813], ["O", 0.7464, 0.8922, 0.1901], ["O", 0.3337, 0.4121, 0.877], ["O", 0.2106, 0.2454, 0.3597], ["O", 0.7748, 0.4327, 0.623], ["O", 0.4013, 0.926, 0.8092], ["Pr", 0.9428, 0.2717, 0.2153], ["Pr", 0.6184, 0.2778, 0.6301], ["O", 0.8956, 0.7323, 0.0607], ["O", 0.3164, 0.8387, 0.582], ["O", 0.9376, 0.393, 0.4031], ["Pr", 0.9275, 0.781, 0.6133], ["Pr", 0.4561, 0.6932, 0.6392], ["Pr", 0.7296, 0.0445, 0.0605], ["Pr", 0.2338, 0.7369, 0.1426], ["Hf", 0.2883, 0.3818, 0.4694], ["O", 0.7617, 0.1573, 0.8579], ["O", 0.7424, 0.6889, 0.5665], ["O", 0.7429, 0.0974, 0.614], ["O", 0.2486, 0.1362, 0.8696], ["Hf", 0.724, 0.3285, 0.9335], ["O", 0.6001, 0.9831, 0.3959], ["O", 0.5557, 0.0796, 0.1452], ["Pr", 0.0821, 0.159, 0.5056], ["Pr", 0.7688, 0.0907, 0.3986], ["O", 0.6009, 0.7251, 0.3148]]}, "run_times": ["r²SCAN and HSE06 on the channel's crystal in our DFT code (8 atoms): 8 s on 16 vCPUs (Intel Xeon).", "melt, quench and vibrations of the glass with PET-MAD, 6 runs (91 atoms): 1,453 to 1,594 s each on 4 vCPUs (AMD EPYC).", "r²SCAN relaxation of the glass in our DFT code, 6 runs (91 atoms): 273 to 526 s each on 16 vCPUs (AMD EPYC, Intel Xeon).", "levels of the glass in our DFT code, once with HSE06 and twice with dielectric-dependent PBE0, 6 runs (91 atoms): 202 to 621 s each on 16 vCPUs (AMD EPYC, Intel Xeon).", "melt and quench of the insulator on the channel with PET-MAD, 10 runs (271 atoms): 1,224 to 1,669 s each on 16 vCPUs (AMD EPYC).", "r²SCAN relaxation of the stack in our DFT code, 10 runs (367 atoms): 248 to 739 s each on 16 vCPUs (AMD EPYC, Intel Xeon)."]}